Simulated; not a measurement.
{"formula": "LaZr2F11", "space_group": "Ibam", "property": "Seebeck coefficient against doping and temperature", "of": {"carriers": "holes"}, "method": {"name": "Boltzmann equation at a constant relaxation time, on r²SCAN's bands with spin–orbit coupling", "program": "The DFT code and BoltzTraP2 26.3.1", "known_error": "In our only tests with gaps over 1 eV in r²SCAN, on three oxides and TiCoSb, whose gaps reach 2.2 eV, it fell short of all 14 measured coefficients, typically by a third."}, "notes": ["BoltzTraP2 interpolated the bands from 87 k-points that symmetry leaves distinct, and misses further points near the edges by about 1 meV.", "Each mass is that of one parabolic band with as many holes and the same conductivity or Seebeck coefficient.", "The values without an axis are for grains of all orientations side by side.", "While one sign of carrier conducts, the coefficient depends on how the relaxation time changes with energy, and not on its length. The second set of values has scattering in proportion to the density of states, which in doped crystals missed measurements by more, nearly always falling short, and sometimes had the wrong sign.", "Doping only moves the Fermi level in the static crystal's bands, which is crude at 10²¹ per cm³. Phonon drag and polarons are left out, and whether the crystal can be so doped or so heated isn't calculated.", "The remaining notes are on the crystal's structure and ground state.", "The gap of a halide in r²SCAN is typically 25 to 35% too narrow, by our tests."], "caution": "Some of these results are doubtful; see the notes after them.", "values": {"net_doping_per_cm3": [1e+18, 1e+19, 1e+20, 1e+21], "seebeck_coefficient_microvolt_per_K": {"300 K": [734, 536, 339, 150], "600 K": [815, 617, 419, 224], "900 K": [859, 661, 463, 266]}, "seebeck_coefficient_with_scattering_by_density_of_states_microvolt_per_K": {"300 K": [680, 481, 284, 94], "600 K": [773, 575, 377, 184], "900 K": [827, 629, 430, 236]}, "seebeck_coefficient_by_axis_microvolt_per_K": {"a": {"300 K": [773, 575, 378, 192], "600 K": [855, 657, 458, 262], "900 K": [886, 688, 489, 291]}, "b": {"300 K": [716, 517, 319, 127], "600 K": [788, 590, 392, 195], "900 K": [835, 637, 439, 242]}, "c": {"300 K": [734, 536, 339, 148], "600 K": [805, 607, 409, 212], "900 K": [851, 653, 455, 258]}}, "conductivity_over_relaxation_time_1e18_per_ohm_m_s": {"300 K": [0.0029, 0.029, 0.28, 2.3], "600 K": [0.0016, 0.016, 0.15, 1.4], "900 K": [0.0011, 0.011, 0.11, 1.0]}, "conductivity_over_relaxation_time_by_axis_1e18_per_ohm_m_s": {"a": {"300 K": [0.0022, 0.022, 0.21, 2.0], "600 K": [0.0016, 0.016, 0.16, 1.6], "900 K": [0.0014, 0.013, 0.13, 1.3]}, "b": {"300 K": [0.0044, 0.044, 0.43, 3.3], "600 K": [0.002, 0.02, 0.19, 1.7], "900 K": [0.0012, 0.012, 0.12, 1.1]}, "c": {"300 K": [0.0021, 0.021, 0.21, 1.7], "600 K": [0.0011, 0.011, 0.11, 0.96], "900 K": [0.00073, 0.0073, 0.072, 0.68]}}, "fermi_level_below_the_valence_band_top_eV": {"300 K": [-0.17, -0.11, -0.05, 0.02], "600 K": [-0.4, -0.28, -0.16, -0.04], "900 K": [-0.65, -0.47, -0.29, -0.11]}, "conductivity_mass_in_electron_masses": {"300 K": [9.7, 9.8, 10, 12], "600 K": [18, 18, 18, 20], "900 K": [26, 26, 26, 27]}, "seebeck_mass_in_electron_masses": {"300 K": [6.5, 6.5, 6.4, 6.1], "600 K": [6.0, 6.0, 6.0, 5.9], "900 K": [5.7, 5.7, 5.7, 5.6]}, "highest_power_factor_over_relaxation_time_1e10_W_per_m_K2_s": {"300 K": 5.5, "600 K": 7.1, "900 K": 7.3}, "doping_at_that_power_factor_per_cm3": {"300 K": 7e+20, "600 K": 1e+21, "900 K": 1e+21}, "seebeck_coefficient_at_that_power_factor_microvolt_per_K": {"300 K": 183, "600 K": 224, "900 K": 266}, "gap_of_these_bands_eV": 6.71}, "structure": {"cell": {"a": 7.811, "b": 10.144, "c": 11.139}, "sites": [["La", "4a", 0, 0, 0.25], ["Zr", "8j", 0.1317, 0.3195, 0], ["F", "4d", 0.5, 0, 0], ["F", "8j", 0.1306, 0.7197, 0], ["F", "16k", 0.1027, 0.1869, 0.1353], ["F", "16k", 0.2371, 0.0772, 0.3725]], "relaxed_in": "r²SCAN", "starting_structure": "a calculated one from the Materials Project"}, "ground_state": {"method": "r²SCAN", "program": "dft", "energy_above_hull_meV_per_atom": 11, "magnetic_order": "none"}, "notes_on_the_results": {"notes": ["The holes are so heavy that they may hop rather than move in bands, which the calculation assumes.", "The bands have a gap of 6.71 eV, against a gap of 6.72 eV without spin–orbit coupling. r²SCAN puts empty f bands too low and filled ones too high, so these results would be unreliable if the narrow f bands of La lay near a band edge, which this calculation doesn't tell.", "Within 0.3 eV of their top, the valence bands have maxima at the zone-boundary point k = (0, 0, 1) (one valley), at the zone-boundary point k = (0, 0, 1) (one valley, 0.06 eV lower), at the zone-boundary point k = (0.5, 0.5, 0.5) (one valley, 0.07 eV lower), at a point near k = (0, 0.65, 0.25) (one valley, 0.12 eV lower) and further off at other points. Here k is in the reciprocal axes of the conventional cell. Valleys with a barrier of under 15 meV between them count as one.", "The highest power factor is sought among the dopings of 10¹⁷ to 10²¹ per cm³ that give the coefficient the carriers' own sign, and leave the Fermi level within 0.5 eV of the gap. At 600 and 900 K it is still rising at one of those limits."]}, "run_times": {"this_property": ["r²SCAN+SOC single point with band energies, 2 runs (28 atoms, 3×3×3 k-mesh): 30 s (bands at 24 k-points) and 75 s (bands at 99 k-points) on 16 vCPUs (AMD EPYC).", "BoltzTraP2, band interpolation and Boltzmann transport (28 atoms, 52 bands, 87 irreducible k-points): 8 s on 4 vCPUs (AMD EPYC).", "BoltzTraP2, band interpolation and search for valleys (28 atoms, 52 bands, 87 irreducible k-points): 2 s on 4 vCPUs (AMD EPYC).", "Together these used 29 vCPU-minutes."]}}